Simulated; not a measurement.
{"formula": "Sc5MgGa3", "space_group": "P6_3/mcm", "property": "magnetic moments under pressure", "method": {"name": "r²SCAN, from cells of slightly less and more volume with the shape and atoms relaxed, at 0 K", "program": "dft", "known_error": "In our tests of r²SCAN on three strongly magnetic metals, the net moment's fall with pressure was within 12% of the measured one in two of them, but three times too small in YFe₂, and in 29 crystals whose d ln m/d ln V was 1 or more, another meta-GGA found no magnetic order in half, and typically differed by a factor of two in the rest."}, "caution": "The crystal's structure or ground state is in some doubt; see the notes after the results.", "values": {"log_moment_slope_with_log_volume": 0.49, "hydrostatic_bulk_modulus_GPa": 74.6}, "structure": {"cell": {"a": 8.32, "c": 6.015}, "sites": [["Sc", "4d", "1/3", "2/3", 0], ["Sc", "6g", 0.3177, 0, 0.25], ["Mg", "2b", 0, 0, 0], ["Ga", "6g", 0.6516, 0, 0.25]], "relaxed_in": "r²SCAN", "starting_structure": "a calculated one from the Open Quantum Materials Database"}, "ground_state": {"method": "r²SCAN", "program": "dft", "energy_above_hull_meV_per_atom": 7, "magnetic_order": "antiferromagnetic", "kind_of_order_is_decided_in_this_method": false}, "notes_on_the_results": {"notes": ["With 2% less and more volume (steps of 0.02 in ln V), and the shape and atoms relaxed, in the same magnetic order, the pressure changes by +1.55 and −1.43 GPa, which is a bulk modulus of 74.6 GPa. Each 1% of volume changes a by 0.31% and c by 0.39%.", "The integral of the spin density's size, which is 0.22 μB per atom, changes by −0.96% when squeezed and by +0.99% when stretched, so d ln m/d ln V is 0.49.", "The remaining notes are on the crystal's structure and ground state.", "The magnetic order is undecided, since the lowest states are too close to rank with confidence. DFT often gives a metal weak moments that the real one lacks, so this one's may not be real.", "In its magnetic order, a distortion strains the crystal by up to 0.3% and shifts atoms by up to 0.02 Å, which is averaged out in the structure that is given."]}, "run_times": {"this_property": ["r²SCAN relaxation in a fixed cell, 6 runs (36 atoms, 126 k-points, spin-polarised): from 3.4 min (1 step) to 9.2 min (3 steps) on 16 vCPUs (Intel Xeon), summing to 35 min."]}}